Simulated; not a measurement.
{"formula": "CrVF6", "space_group": "R-3", "property": "refractive index and optical absorption", "method": {"name": "r²SCAN+U by independent particles, moved to HSE06's gap, without excitons, local fields, phonons or spin–orbit coupling", "program": "dft", "known_error": "We have no test on magnets, and in our tests on 54 other crystals with direct gaps over 1.2 eV, it missed the refractive index measured below the gap by 3% on average."}, "notes": ["The onsets share the error of HSE06's gap. In our tests on 44 magnetic insulators of 3d metals, HSE06 missed the measured gap, mostly an edge of absorption, by 0.7 eV on average, and was usually too wide.", "Coordinates of k are in the reciprocal axes of the conventional cell.", "The remaining notes are on the crystal's structure and ground state.", "In our tests on five chlorides and bromides, the gap in r²SCAN with a U was up to 1.5 eV too narrow. We have tested no fluoride, whose gap may be several eV too narrow.", "r²SCAN+U can choose the wrong magnetic order, or give one to a crystal that really has none."], "caution": "Some of these results are doubtful; see the notes after them.", "values": {"refractive_index_at_long_wavelengths": 1.61, "electronic_permittivity": 2.58, "refractive_index_at_589_nm": 1.63, "refractive_index_at_589_nm_by_polarisation": {"across c": 1.63, "along c": 1.64}, "birefringence_at_long_wavelengths": 0.013, "birefringence_at_589_nm": 0.016, "abbe_number": 32, "onset_of_direct_absorption_at_1_per_μm_eV": 3.74, "onset_above_band_gap_eV": 0.04, "onset_of_direct_absorption_at_10_per_μm_eV": 4.64, "direct_absorption_at_589_nm_per_μm": 0, "efficiency_of_an_ideal_solar_cell_0.5_μm_thick_by_direct_absorption_percent": 0.3}, "structure": {"cell": {"a": 4.985, "c": 13.385}, "sites": [["Cr", "3a", 0, 0, 0], ["V", "3b", 0, 0, 0.5], ["F", "18f", 0.002, 0.3743, 0.749]], "relaxed_in": "r²SCAN+U (U = 1 eV on Cr and 1 eV on V)", "starting_structure": "a calculated one from the Alexandria database"}, "ground_state": {"method": "r²SCAN+U", "program": "dft", "energy_above_hull_meV_per_atom": 0, "magnetic_order": "ferromagnetic"}, "notes_on_the_results": {"notes": ["Every transition is moved up by 1.87 eV, which makes the least direct gap 3.74 eV, as in HSE06. The band gap in HSE06 is 3.70 eV, and without phonons nothing is absorbed between the two.", "The transition across r²SCAN+U's least direct gap, at a point near k = (0.18, 0.05, 0.96), is forbidden or nearly so: its Kane energy 2|p|²/m is under 0.01 eV. No transition at that point up to 3.0 eV higher has a mean Kane energy of 1 eV.", "The polarisations' onsets lie close together: their spread, from where one reaches 1 per μm to where all do, is 0.01 eV.", "Up to 11 eV, the mean ε₂, smoothed, has 5 peaks, of which the lowest in energy and the most prominent are 2.6 at 5.0 eV, 1.3 at 7.5 eV, 2.1 at 8.6 eV and 4.0 at 10.1 eV.", "The shift exceeds the gap that it corrects, so the strength of the absorption near the edge is uncertain. Where that absorption is strong, the index is uncertain too, even at long wavelengths. In a magnet one shift for all transitions is crude, and those within an ion's own shell, which colour many such crystals, are missing."]}, "run_times": {"this_property": ["HSE06 single point with band energies (8 atoms, 81 k-points, bands at 5 k-points, spin-polarised): 17 s on 16 vCPUs (AMD EPYC).", "r²SCAN+U single point with independent-particle optics, 2 runs (8 atoms, 8×8×8 k-mesh, spin-polarised): 39 s (1 k-point for the optics, 22 empty bands) and 9.9 min (33 empty bands) on 4 vCPUs (AMD EPYC).", "Together these used 47 vCPU-minutes."]}}